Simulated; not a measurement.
{"formula": "RbH2PO2", "space_group": "Pnma", "property": "point defect", "of": {"defect": "interstitial O"}, "method": {"name": "r²SCAN supercell at one k-point, searched from several starting structures in PBEsol, corrected for its size, and set against HSE06's band edges", "program": "VASP 6.6.1, with our DFT code for the band edges and the permittivity, and pydefect 0.10.1 for the correction"}, "notes": ["Charges from +2 to −2 were calculated, in a supercell of 48 atoms whose images lie 9.9 Å apart. There, at one mean-value k-point, away from Γ, VASP relaxed 15 defect structures with PBEsol, and then, with r²SCAN, the best at each charge that the defect held. A relaxation stops, often at its first step in the second functional, once it is predicted to gain under 4 meV more in the first or 8 meV in the second, and that gain is counted. One that runs out of steps may have up to 50 meV left. The size correction (after Kumagai and Oba) uses a static permittivity of 4.4 to 4.8 by axis.", "Each charge's spin was chosen at a k-point that splits degenerate levels, and in PBEsol unless another came close there, so a higher one may be the true one. Only its likeliest places were calculated, so a lower one may have been missed. Only the nearest neighbours are listed, so longer bonds may be left out.", "The remaining notes are on the crystal's structure and ground state.", "The gap in r²SCAN is typically 20 to 30% too narrow, by our tests."], "caution": "Some of these results are doubtful; see the notes after them.", "structure": {"cell": {"a": 7.887, "b": 6.444, "c": 7.528}, "sites": [["Rb", "4c", 0.1293, 0.25, 0.1394], ["H", "4c", -0.0177, 0.25, 0.5547], ["H", "4c", 0.2613, 0.25, 0.5509], ["P", "4c", 0.1232, 0.25, 0.6725], ["O", "8d", 0.1251, 0.0492, 0.7746]], "relaxed_in": "r²SCAN", "starting_structure": "a measured one from the Crystallography Open Database"}, "values": {"stable_charges": null, "transition_levels": null, "formation_energy_with_fermi_level_at_valence_band_top_eV": null, "formation_energy_with_fermi_level_in_mid_gap_eV": null}, "ground_state": {"method": "r²SCAN", "program": "our DFT code", "energy_above_hull_meV_per_atom": 37, "magnetic_order": "none"}, "notes_on_the_results": {"notes": ["The band edges are HSE06's, by our DFT code, 6.8 eV apart. Aligned by the mean electrostatic potential, HSE06's valence-band top lies 0.68 eV below r²SCAN's, and its conduction-band bottom 0.31 eV above r²SCAN's, whose gap is 5.79 eV with the supercell's settings. Unless it is said below, a deep level stays put while those edges move, so its depth changes by that edge's shift.", "The defect's levels aren't settled, since at a charge of +2 and −2 the whole cell rearranged. Started from the same rearrangement, the perfect supercell gains nothing that matters in PBEsol, so the rearrangement is the defect's own, and reaches too far for this cell.", "The study goes on without counting those runs of the defect, so none of the numbers below is settled. That leaves no calculated state at a charge of −2, though one there may be stable. It may lie far lower, so any formation energy below may be far too high, and any charge beyond those that were calculated is a guess. As the Fermi level rises through the gap, the defect's charge goes from +1 to 0, then −1. (+1/0) lies 0.93 eV above the valence-band top and 5.85 eV below the conduction-band bottom. (0/−1) lies 1.41 eV above the valence-band top and 5.37 eV below the conduction-band bottom.", "At a charge of −1, with one unpaired electron and 63% of the atoms' spin on one H, it has 1 P at 1.52 Å, and one H atom has moved 1.8 Å away from it. At a charge of 0, it has 1 O at 1.52 Å and 1 P at 1.59 Å, and one H atom has moved 1.1 Å away from it. At a charge of +1, with one unpaired electron and 95% of the atoms' spin on two O, it has 1 O at 1.34 Å, and one H atom has moved 1.1 Å away from it.", "Formation energy, not settled: 3.30 eV with the Fermi level in mid-gap (4.35 eV at the valence-band top and −0.09 eV at the conduction-band bottom), with a chemical potential, counted from the element at 0 K, of −3.41 eV for O, in equilibrium with solid PH₃ from our own calculations, solid Rb₂HPO₃ (structure by analogy), solid RbH₂PO₄ from the Materials Project and solid RbPO₃ from the Materials Project. By these energies the crystal can't form from H₂ and O₂ at 1000 K and 1 bar (−0.71 eV for H and −1.10 eV for O), so, of the growths that its competing phases allow, the one that needs the least of those gases is taken, whether or not it is the best. Where the energy is below zero, the defect would form until it had moved the Fermi level. These energies put the crystal 37 meV per atom above its competing phases of other formulas, so it is taken as level with them, which narrows the chemical potentials' range or fixes them.", "At a charge of 0 the defect can capture an electron from the conduction-band bottom, which frees 5.37 eV. Its luminescence isn't settled, since its levels aren't, so these numbers are only for information. The atoms then move, by 8.0 amu^½ Å in mass-weighted distance, and give 5.57 eV to phonons, which is more than that, so it gives off no light. Of that relaxation, 0.38 eV is the correction for the cell's size, mostly for the ions' polarisation beyond it. The motion and its forces are only those within the cell. By the forces that set off that motion, the phonons' mean energy is 64 meV, and so the Huang–Rhys factor is 86. The two states' parabolas cross 0.00 eV up, which is the classical barrier to capture without light. Any error in HSE06's gap passes into these energies.", "At a charge of +2 and −2 at least one starting structure didn't settle, or rearranged the whole cell, and is left out.", "These further numbers aren't settled. States at a charge of +2 and −2 aren't counted, since the whole cell rearranged. If they are counted, then by r²SCAN's own states, at +2, +1, 0, −1 and −2, (+2/−1) lies 2.35 eV above the valence-band top, and (−1/−2) lies 1.24 eV below the conduction-band bottom."], "on_the_method": {"known_error": "This sort of defect wasn't checked systematically, but donors' levels deeper than 0.1 eV were 0.4 eV from measured ones on average, and anion vacancies' 0.6 eV; formation energies were 0.5 eV off for Schottky and Frenkel pairs, nearly all in halides, and a like calculation of neutral oxygen vacancies was 0.8 eV off."}}, "run_times": {"this_property": ["Our DFT code, r²SCAN single point (24 atoms, 36 k-points): 13 s on 4 vCPUs (Intel Xeon).", "Our DFT code, HSE06 single point with band energies (24 atoms, 3×3×3 k-mesh, bands at 5 k-points): 2.6 min on 16 vCPUs (Intel Xeon).", "Our DFT code, r²SCAN single point with band energies (24 atoms, 54 k-points, bands at 4 k-points): 18 s on 4 vCPUs (Intel Xeon).", "Our DFT code, r²SCAN DFPT Γ-point phonons, permittivity and Born charges with their ground state (24 atoms, 36 k-points, further k-points of its own for the field's response): 31 s on 16 vCPUs (AMD EPYC).", "pydefect, finite-size charge corrections, 20 runs: 2 to 3 s each on 4 vCPUs, summing to 48 s.", "Its runs, timed or not, include those on the perfect crystal, and any on an element, but not those behind its hull of competing phases."]}}